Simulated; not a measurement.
{"formula": "TlAs4O6I", "space_group": "P6/mmm", "property": "refractive index and optical absorption", "method": {"name": "r²SCAN+rVV10 by independent particles, moved to HSE06's gap, without excitons, local fields, phonons or spin–orbit coupling", "program": "dft", "known_error": "In our tests on 54 crystals with direct gaps over 1.2 eV, it missed the refractive index measured below the gap by 3% on average, while Abbe numbers were about a quarter too high, and absorption near the edge was often only half the measured."}, "notes": ["Local fields would lower the index and the absorption most for light polarised perpendicular to its layers. In our tests on four layered semiconductors, that index less the one within the layers was 0.2 to 0.6 too high, so a large birefringence may be half the real one, and a small one many times too small or of the wrong sign. If p, d or f levels of Tl and I form a band edge, spin–orbit coupling mixes them, which can brighten a weak or forbidden transition, though not one that parity forbids, and can shrink the spread between polarisations.", "The onsets share the error of HSE06's gap. In our tests on 150 semiconductors to which it gave 1 to 4 eV, HSE06 missed the measured gap by 0.3 eV on average, and was up to about 1 eV too narrow in ionic ones.", "In our tests on five halides of Tl or Pb, HSE06's gap with the coupling was 0.4 to 1.0 eV narrower than the measured one.", "The remaining notes are on the crystal's structure and ground state.", "The gap in r²SCAN+rVV10 is typically 20 to 30% too narrow, by our tests.", "With spin–orbit coupling a gap in r²SCAN+rVV10 is usually too narrow, so it needn't be nearer the real one than the gap without."], "caution": "Some of these results are doubtful; see the notes after them.", "values": {"refractive_index_at_long_wavelengths": 2.13, "electronic_permittivity": 4.52, "refractive_index_at_589_nm": 2.2, "refractive_index_at_589_nm_by_polarisation": {"across c": 2.26, "along c": 2.1}, "birefringence_at_long_wavelengths": 0.139, "birefringence_at_589_nm": 0.16, "abbe_number": 20, "onset_of_direct_absorption_at_1_per_μm_eV": 4.34, "onset_above_band_gap_eV": 0.67, "onset_of_direct_absorption_at_10_per_μm_eV": 4.41, "direct_absorption_at_589_nm_per_μm": 0, "efficiency_of_an_ideal_solar_cell_0.5_μm_thick_by_direct_absorption_percent": 0.0}, "structure": {"cell": {"a": 5.292, "c": 9.117}, "sites": [["Tl", "1a", 0, 0, 0], ["As", "4h", "1/3", "2/3", 0.2873], ["O", "6i", 0.5, 0, 0.1808], ["I", "1b", 0, 0, 0.5]], "relaxed_in": "r²SCAN+rVV10", "starting_structure": "a calculated one, made by putting other elements into a structure from the Materials Project or the Crystallography Open Database and relaxing it with the learned potential PET-OMat"}, "ground_state": {"method": "r²SCAN+rVV10", "program": "dft", "energy_above_hull_meV_per_atom": 0, "magnetic_order": "none"}, "notes_on_the_results": {"notes": ["Every transition is moved up by 0.62 eV, which makes the least direct gap 4.25 eV, as in HSE06. The band gap in HSE06 is 3.67 eV, and without phonons nothing is absorbed between the two.", "The transition across r²SCAN+rVV10's least direct gap, at Γ, is weak: its Kane energy 2|p|²/m is 0.90 eV, as a mean over polarisations (0.00 across c and 2.7 along c). That is summed over the 3 transitions within about 0.03 eV of the lowest. The first transition at that point whose mean Kane energy is 1 eV or more lies 0.97 eV higher.", "Some polarisation reaches 1 per μm at 4.27 eV, and at 4.37 eV all of them do, a spread of 0.10 eV. By axis, it is first reached at 4.37 eV across c and 4.27 eV along c.", "Up to 11 eV, the mean ε₂, smoothed by 0.1 eV, has peaks of 3.6 at 4.6 eV, 7.9 at 6.0 eV and 7.1 at 7.2 eV.", "Spin–orbit coupling, which is left out, narrows the least direct gap by 0.10 eV, and may move the onsets by as much."]}, "run_times": {"this_property": ["HSE06 single point with band energies (12 atoms, 32 k-points, bands at 2 k-points): 17 s on 16 vCPUs (Intel Xeon).", "r²SCAN+rVV10 single point with independent-particle optics (12 atoms, 81 k-points, 107 bands, k·p interpolation between the k-points): 87 s on 4 vCPUs (Intel Xeon).", "r²SCAN+rVV10 single point with independent-particle optics (12 atoms, 81 k-points, 1 k-point for the optics, 24 empty bands): 38 s on 4 vCPUs (Intel Xeon).", "Together these used 13 vCPU-minutes."]}}